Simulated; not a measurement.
{"formula": "KAgO", "space_group": "I4/mmm", "property": "point defect", "of": {"defect": "Cl on O's site"}, "method": {"name": "DD-RSH-CAM supercell at one k-point, with the atoms held where r²SCAN left them after a search in PBEsol, and corrected for its size", "program": "VASP 6.6.1, with our DFT code for the band gap and the permittivities, and pydefect 0.10.1 for the correction", "known_error": "Seventeen donors' levels were 0.19 eV from measured ones on average, but the six deeper than 0.1 eV were 0.4 off and the worst 1.7."}, "notes": ["Charges from +1 to −1 were calculated, in a supercell of 48 atoms whose images lie 10.9 Å apart. There, at one mean-value k-point, away from Γ, VASP relaxed eleven defect structures with PBEsol, and then, with r²SCAN, the best at each charge that the defect held. A relaxation stops, often at its first step in the second functional, once it is predicted to gain under 4 meV more in the first or 8 meV in the second, and that gain is counted. One that runs out of steps may have up to 50 meV left. The size correction (after Kumagai and Oba) uses a static permittivity of 5.0 to 6.3 by axis.", "Only the nearest neighbours are listed, so longer bonds may be left out.", "In our tests on nine oxides of Zn, Cd or main-group metals, DD-RSH-CAM's gap was always wider than the measured one, by 0.7 eV on average. So this gap may be too wide, and levels may lie nearer one edge or both than is given.", "The remaining notes are on the crystal's structure and ground state.", "r²SCAN puts Cu's and Ag's filled d levels too high, so such a compound's gap is typically 0.8 to 1.5 eV too narrow, and can close."], "caution": "Some of these results are doubtful; see the notes after them.", "structure": {"cell": {"a": 9.837, "c": 5.447}, "sites": [["K", "8i", 0.3213, 0, 0], ["Ag", "8h", 0.3513, 0.3513, 0], ["O", "8j", 0.2049, 0.5, 0]], "relaxed_in": "r²SCAN", "starting_structure": "a measured one from the Crystallography Open Database"}, "values": {"host_band_gap_eV": 4.25, "stable_charges": null, "transition_levels": [{"charges": "+1/-1", "above_valence_band_eV": null, "below_conduction_band_eV": null}]}, "ground_state": {"method": "r²SCAN", "program": "our DFT code", "energy_above_hull_meV_per_atom": 0, "magnetic_order": "none"}, "notes_on_the_results": {"notes": ["VASP then ran DD-RSH-CAM on two of the defect's structures and on the perfect cell, with the atoms held. Those are the states that were stable in r²SCAN or might become so, and the hybrid hasn't tested any other charge. The valence-band top is the perfect cell's highest level, moved by r²SCAN's step from its k-point to the true top, and the gap of 4.3 eV is DD-RSH-CAM's by our DFT code. DD-RSH-CAM's share of exact exchange falls from 100% at short range to 27% at long range, which is the inverse of the crystal's electronic permittivity, and is half way between at 0.4 Å.", "As the Fermi level rises through the gap, the defect's charge seems to go from +1 to −1. (+1/−1) isn't settled: at a charge of 0, the search for a trapped electron found only one that has at most a quarter of its orbital on any one atom, and whose depth this method can't give. Such a carrier can still be a small polaron that one atom shares with its neighbours. By r²SCAN or r²SCAN+rVV10, with the self-interaction taken out, most that we examined had over two thirds of their orbital on seven atoms. Whatever that state's energy, the charges +1 and −1 cross 3.49 eV above the valence-band top and 0.77 eV below the conduction-band bottom, so the donor level is at least that deep. The charge of −1 may not be stable at all, since the state at a charge of 0 may lie lower.", "Counting from the valence-band top, the study from r²SCAN's energies, in HSE06's gap of 2.9 eV, has (+1/−1) unsettled at 2.45 eV. Not all of that study's levels are settled.", "At a charge of +1, it has 2 Ag at 2.36 Å and 4 K at 2.92 to 2.97 Å, where O had 2 Ag at 2.05 Å and 4 K at 2.67 to 2.74 Å. At a charge of −1, it has 2 Ag at 2.77 to 3.10 Å and 4 K at 2.83 to 3.06 Å, where O had 2 Ag at 2.05 Å and 4 K at 2.67 to 2.74 Å, and lies 0.6 Å off the site, and 2 Ag atoms have moved 1.1 to 1.3 Å off their sites."]}, "run_times": {"this_property": ["Our DFT code, r²SCAN DFPT permittivity and Born charges with their ground state (12 atoms, 81 k-points, further k-points of its own for the field's response): 11 s on 16 vCPUs (AMD EPYC).", "Our DFT code, RPA@r²SCAN dielectric matrix at one q-point with its ground state (12 atoms, 3 k-points, 1,099 empty bands, 150 eV screening cutoff): 46 s on 16 vCPUs (Intel Xeon).", "Our DFT code, DD-RSH-CAM single point (12 atoms, 45 k-points): 46 s on 16 vCPUs (Intel Xeon).", "Our DFT code, DD-RSH-CAM's screened stand-in single point with band energies (12 atoms, 45 k-points, bands at 2 k-points): 2.5 min on 16 vCPUs (Intel Xeon).", "Our DFT code, r²SCAN single point (12 atoms, 45 k-points): 5 s on 4 vCPUs (Intel Xeon).", "Our DFT code, HSE06 single point with band energies (12 atoms, 45 k-points, bands at 2 k-points): 47 s on 16 vCPUs (Intel Xeon).", "Our DFT code, r²SCAN single point with band energies (12 atoms, 81 k-points, bands at 4 k-points): 7 s on 4 vCPUs (Intel Xeon).", "Our DFT code, r²SCAN DFPT Γ-point phonons, permittivity and Born charges with their ground state (12 atoms, 81 k-points, further k-points of its own for the field's response): 36 s on 16 vCPUs (AMD EPYC).", "pydefect, finite-size charge corrections, 15 runs: 2 to 3 s each on 4 vCPUs (Intel Xeon), summing to 33 s.", "Its runs, timed or not, include those on the perfect crystal, and the semilocal search for the defect's structures."]}}